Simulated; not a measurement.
{"formula": "Li3AuO2", "space_group": "P4_2/mnm", "property": "Mössbauer parameters", "of": {"nucleus": "197Au"}, "method": {"name": "r²SCAN", "program": "dft", "known_error": "Those of linear gold(I) were 11 to 38% too small, and those of square-planar gold(III) up to 1.9 mm/s off, most of all where the measured one is near zero."}, "notes": ["Spin–orbit coupling is left out, which can move the gradients at and beside Au. In our tests it moved some heavy elements' by next to nothing, and Bi's in Bi₂Se₃ by over half.", "The line was fitted to shifts from −1.47 to +2.45 mm/s, so one outside that range may be further off.", "The remaining notes are on the crystal's structure and ground state.", "In our tests on compounds of Rh, Ir, Pd, Pt or Au with oxygen or a halogen, the gap in r²SCAN was typically 30 to 50% narrower than HSE06's, which may itself be too wide.", "With spin–orbit coupling a gap in r²SCAN is usually too narrow, so it needn't be nearer the real one than the gap without."], "structure": {"cell": {"a": 8.7, "c": 3.782}, "sites": [["Li", "4f", 0.187, 0.187, 0], ["Li", "8i", 0.1401, 0.5115, 0], ["Au", "4g", 0.1447, 0.8553, 0], ["O", "8i", 0.0159, 0.3117, 0]], "relaxed_in": "r²SCAN", "starting_structure": "a guess, made by putting other elements into another crystal's structure, and relaxing or resizing it with learned potentials"}, "values": {"sites": {"Au": {"isomer_shift_mm_per_s": null, "quadrupole_splitting_mm_per_s": -5.28, "Vzz_1e21_V_per_m2": -49.8, "asymmetry": 0.07, "Vzz_axis": "at right angles to c (towards a neighbouring O)"}}}, "ground_state": {"method": "r²SCAN", "program": "dft", "energy_above_hull_meV_per_atom": 57, "magnetic_order": "none"}, "notes_on_the_results": {"notes": ["The parameters are for atoms at rest. Velocities are for the γ ray of 77.3 keV. The splitting has the sign of eQVzz, for the ground level's tabulated quadrupole moment Q of +547 mb (Stone, IAEA, INDC(NDS)-0833, 2021).", "At Au the isomer shift comes out as +3.60 mm/s.", "By Löwdin's projections in the DFT code, Au's d orbitals hold 9.53 electrons, and dxy + dx²−y² − (dxz + dyz)/2 − dz² is +0.42, with z along the axis of Vzz. These counts move charge from anions to cations, so they compare only between sites with like neighbours, and to about 0.03 electron. A positive imbalance makes Vzz more positive, but uneven p orbitals, which aren't counted, often outweigh it.", "The isomer shift is against a source in Pt, from the density at the nucleus by a straight line that is fitted to the measured shifts of 12 sites. It misses those by nearly a fifth of their range, so the shift isn't given as a value."]}, "run_times": {"this_property": ["r²SCAN single point with electric field gradients (24 atoms, 126 k-points): 14 s on 4 vCPUs (Intel Xeon).", "r²SCAN single point (24 atoms, 126 k-points): 30 s on 4 vCPUs (Intel Xeon).", "Together these used 2.9 vCPU-minutes."]}}